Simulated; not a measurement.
{"formula": "YMg", "space_group": "Pm-3m", "property": "the elastic constants, and the bulk, shear and Young's moduli", "method": {"name": "small strains, starting from the crystal as relaxed in r²SCAN", "program": "our DFT code", "run_in": "r²SCAN", "as_run": ["Our DFT code strained the relaxed crystal, in r²SCAN."], "in_general": "The cell is strained slightly along each independent direction, its atoms are relaxed, and the elastic constants are read from the stresses, in the ground state's own method and magnetic order. The moduli are Hill's means for a dense polycrystal at 0 K. They say how a perfect crystal gives at first, and nothing of when it yields or breaks. Our DFT code, VASP or ABINIT gives the forces and stresses, and our own scripts fit the constants to them. Outside our DFT code they also relax the atoms, and they correct VASP's stress for its cutoff."}, "notes": ["Our DFT code strained the relaxed crystal, in r²SCAN."], "caution": "Some of these results are doubtful; see the notes after them.", "structure": {"cell": {"a": 3.815}, "sites": [["Y", "1a", 0, 0, 0], ["Mg", "1b", 0.5, 0.5, 0.5]], "relaxed_in": "r²SCAN", "starting_structure": "a measured one from the Crystallography Open Database"}, "values": {"bulk_modulus_in_GPa": 44, "shear_modulus_in_GPa": 26, "Young's_modulus_in_GPa": 64}, "notes_on_the_results": {"notes": ["Elastic constants in GPa (atoms relaxed under strains of about 2%): C₁₁ = 59.1, C₁₂ = 36.8, C₄₄ = 44.0.", "A polycrystal, by Hill's mean: bulk modulus 44.2 GPa, shear modulus 25.6 GPa, Young's modulus 64.3 GPa, Poisson's ratio 0.26. The crystal is so anisotropic that the mean is only a rough guide, since Reuss's and Voigt's bounds put the shear modulus between 20.2 and 30.9 GPa."]}, "run_times": {"this_calculation": ["Our DFT code, r²SCAN relaxation in a fixed cell for the elastic constants, 2 runs (2 atoms, 21×21×21 k-mesh, 1 step): 9 to 15 s each on 16 vCPUs."]}}